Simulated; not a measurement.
{"formula": "NbSe2", "space_group": "P-3m1", "property": "Bader charges", "method": {"name": "r²SCAN+rVV10, with Bader's analysis of the density", "program": "our DFT code", "known_error": "In our tests on over 100 crystals, our DFT code's and VASP's mean charges of an element differed by 0.01 e in the median, and by about 0.3 e at most, in perchlorates, where our DFT code's match a calculation with all the electrons."}, "notes": ["A Bader charge is not an oxidation state: in a salt it's usually smaller, and in an alloy it also counts how the atoms share the space.", "Our own script averages the atoms' charges, and gives any maximum of the density on a bond between two like atoms of a non-metal or metalloid to those atoms.", "Electrons between the atoms, as in an electride, count as an atom's unless the density has a maximum there."], "structure": {"cell": {"a": 3.486, "c": 6.28}, "sites": [["Nb", "1a", 0, 0, 0], ["Se", "2d", "1/3", "2/3", 0.2626]], "relaxed_in": "r²SCAN+rVV10", "starting_structure": "a calculated one from the Materials Project"}, "values": {"mean_charges_e": {"Nb": 1.58, "Se": -0.79}, "mean_basin_volumes_Å3": {"Nb": 13.4, "Se": 26.3}}, "ground_state": {"method": "r²SCAN+rVV10", "program": "our DFT code", "energy_above_hull_meV_per_atom": 46, "magnetic_order": "none"}, "notes_on_the_results": {"notes": ["The remaining notes are on the crystal's structure and ground state.", "The crystal lies 46 meV per atom above another structure of this formula, a measured one (COD 1539310) in space group P6_3/mmc."]}, "run_times": {"this_property": ["Our DFT code, r²SCAN+rVV10 single point with Bader charges (3 atoms, 3,600 k-points): 16 s on 4 vCPUs (AMD EPYC)."]}}